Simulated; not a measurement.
{"formula": "CsLiThO3", "space_group": "Cmcm", "property": "effective masses", "method": {"name": "r²SCAN without spin–orbit coupling or phonons, as the bare bands' conductivity masses, averaged over each edge's carriers at 300 K", "program": "The DFT code and BoltzTraP2 26.3.1", "known_error": "We have no test on the bands of thorium, whose masses depend strongly on the functional."}, "notes": ["A carrier's mass is the harmonic mean over directions.", "The distance to the next band is the least at one k-point, among the states within 0.1 eV of the edge.", "Values are capped at 50 mₑ. A heavier mass is only rough, and the interpolation's noise can make it far too light.", "In reality an actinide's 5f bands are much changed by spin–orbit coupling and by correlation, which are left out, so the figures for any edge that is made of them are only a rough guide.", "Coordinates of k are in the reciprocal axes of the conventional cell.", "The remaining notes are on the crystal's structure and ground state.", "The gap in r²SCAN is typically 20 to 30% too narrow, by our tests.", "With spin–orbit coupling a gap in r²SCAN is usually too narrow, so it needn't be nearer the real one than the gap without."], "caution": "Some of these results are doubtful; see the notes after them.", "structure": {"cell": {"a": 3.695, "b": 13.093, "c": 9.238}, "sites": [["Cs", "4c", 0, 0.2646, 0.25], ["Li", "4c", 0, 0.5454, 0.25], ["Th", "4a", 0, 0, 0], ["O", "4c", 0, 0.9693, 0.25], ["O", "8f", 0, 0.399, 0.5577]], "relaxed_in": "r²SCAN", "starting_structure": "a calculated one from the Alexandria database"}, "values": {"electron_mass_mₑ": 1.7, "electron_masses_by_direction_mₑ": {"along a": 0.88, "along c": 1.7, "along b": 11}, "electron_density_of_states_mass_mₑ": 3.3, "effective_density_of_conduction_states_at_300_K_per_cm3": 1.5e+20, "conduction_bottom_at": "near k = (0.52, 0, 0)", "distance_to_the_next_conduction_band_eV": 0.38, "hole_mass_mₑ": 1.3, "hole_masses_by_direction_mₑ": {"along c": 0.54, "along a": 2.5, "along b": "over 50"}, "hole_density_of_states_mass_mₑ": 3.7, "effective_density_of_valence_states_at_300_K_per_cm3": 1.8e+20, "valence_top_at": "zone-boundary point k = (0.5, 0.5, 0)", "distance_to_the_next_valence_band_eV": 0.19}, "ground_state": {"method": "r²SCAN", "program": "dft", "energy_above_hull_meV_per_atom": 10, "magnetic_order": "none"}, "notes_on_the_results": {"notes": ["The valence band comes within 0.02 eV of its top at a point near k = (0.52, 0, 0) too.", "Holes, whose edge lies at the zone-boundary point k = (0.5, 0.5, 0): 0.54 mₑ along c, 2.47 along a and over 12000 along b, with a harmonic mean of 1.33. Their band comes within 0.02 eV of that edge at a point near k = (0.52, 0, 0), where the gap counts as direct. Their density-of-states mass, with all bands and valleys, is 3.71 mₑ. At the edge's own wavevector, the next band lies 0.30 eV lower. Among the states within 0.1 eV of the edge, that vertical distance falls to about 0.19 eV.", "HSE06 puts the conduction bottom at Γ, so the electrons' masses may differ from these."]}, "run_times": {"this_property": ["r²SCAN single point with band energies, 2 runs (12 atoms, 40 k-points): 15 s (bands at 2 k-points) and 19 s (bands at 66 k-points) on 4 vCPUs (Intel Xeon).", "r²SCAN single point with band energies, 4 runs (12 atoms, 40 k-points): from 7 s (bands at 242 k-points) to 13 s (bands at 320 k-points) on 16 vCPUs, summing to 40 s.", "BoltzTraP2, band interpolation and Boltzmann transport (12 atoms, 6 bands, 546 irreducible k-points): 6 s on 4 vCPUs (Intel Xeon).", "Together these used 13 vCPU-minutes."]}}